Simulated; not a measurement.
{"formula": "LiHgI3", "space_group": "Cmc2_1", "property": "one free layer's structure and bands, and the energy to peel it off the crystal", "method": {"name": "r²SCAN+rVV10, with HSE06 for the gap that is marked so", "program": "dft", "known_error": "In our tests its exfoliation energies lay within the wide scatter of measurements for three crystals and 35% under the one measurement for a fourth, the gaps of 11 monolayers were on average a fifth narrower than tunnelling spectra give on a substrate (which itself narrows them), and the ionisation energies of three dichalcogenides were within 0.15 eV of the usual values on a substrate, so that with the narrow gaps their affinities came out 0.4 to 0.6 eV too large, while wide-gap BN's ionisation energy was 1.5 eV too small. Those tests were all without HSE06."}, "notes": ["The layer's other figures leave out spin–orbit coupling.", "The shortest contact between the crystal's layers is I–I.", "The layer was relaxed with about 14 Å of vacuum between its images, keeping its symmetry, and wasn't tested for distortions or unstable vibrations. Its cell is converged to about 0.3% by its stress, with any steps made between relaxations in fixed cells.", "The space group and the ground state are the bulk crystal's, as are the sizes of the errors in the later notes, though their warnings about the method hold for the layer too.", "The remaining notes are on the crystal's structure and ground state.", "The gap of a halide in r²SCAN+rVV10 is typically 25 to 35% too narrow, by our tests.", "With spin–orbit coupling a gap in r²SCAN+rVV10 is usually too narrow, so it needn't be nearer the real one than the gap without."], "caution": "Some of these results are doubtful; see the notes after them.", "structure": {"free_layer": {"layer_group_in_its_standard_setting": "pm2_1n", "cell": {"a": 4.377, "b": 7.242, "gamma": 90.0}, "columns": ["element", "x", "y", "height_Å"], "atoms": [["Li", 0.5, 0.5248, -1.839], ["Li", 0.0, 0.0248, 1.839], ["Hg", 0.0, 0.9758, -2.681], ["Hg", 0.5, 0.4758, 2.681], ["I", 0.5, 0.7996, -4.121], ["I", 0.0, 0.3419, -3.276], ["I", 0.0, 0.7576, -0.378], ["I", 0.5, 0.2576, 0.378], ["I", 0.5, 0.8419, 3.276], ["I", 0.0, 0.2996, 4.121]], "relaxed_in": "r²SCAN+rVV10"}, "bulk_crystal": {"cell": {"a": 4.386, "b": 21.93, "c": 7.218}, "sites": [["Li", "4a", 0, 0.1688, 0], ["Hg", "4a", 0, 0.3756, 0.0552], ["I", "4a", 0, 0.0602, 0.731], ["I", "4a", 0, 0.2685, 0.2682], ["I", "4a", 0, 0.3967, 0.684]], "relaxed_in": "r²SCAN+rVV10", "starting_structure": "a calculated one from the Alexandria database"}}, "values": {"exfoliation_energy_meV_per_Å2": 12.4, "exfoliation_energy_meV_per_atom": 39, "layer_band_gap_eV": 2.24, "layer_gap_is_direct": true, "layer_valence_top_at": "Γ", "layer_conduction_bottom_at": "Γ", "layer_band_gap_hse06_eV": 2.83, "layer_band_gap_with_spin_orbit_eV": 1.99, "layer_ionisation_energy_eV": 6.65, "layer_electron_affinity_eV": 4.41, "layer_magnetic_order": "none", "layer_thickness_between_outermost_nuclei_Å": 8.24, "layer_strain_when_freed_percent": {"least": -0.2, "greatest": 0.3}, "layer_spacing_in_the_crystal_Å": 10.96, "shortest_contact_between_layers_Å": 4.22}, "ground_state": {"method": "r²SCAN+rVV10", "program": "dft", "energy_above_hull_meV_per_atom": 4, "magnetic_order": "none"}, "notes_on_the_results": {"notes": ["Where the edges lie is less sure than the gap, since other valleys may come close.", "In HSE06, by the DFT code, at the same positions and without spin–orbit coupling, the layer's gap is 2.83 eV, direct or nearly so. The crystal's gap in HSE06 is 2.71 eV.", "In the DFT code's r²SCAN+rVV10, the layer's gap is 1.99 eV with spin–orbit coupling and 2.24 eV without."]}, "run_times": {"this_property": ["r²SCAN+rVV10 single point, 9 runs (10 atoms): from 12 s (24 k-points, cell with vacuum) to 23 s (72 k-points) on 4 vCPUs (AMD EPYC), summing to 2.5 min.", "r²SCAN+rVV10 relaxation in a fixed cell, 4 runs (10 atoms, 24 k-points, cell with vacuum): from 7 s (4 steps) to 20 s (5 steps) on 16 vCPUs, summing to 48 s.", "r²SCAN+rVV10 single point with band energies, 2 runs (10 atoms, bands at 57 k-points, cell with vacuum): 19 s (24 k-points) and 36 s (18 k-points) on 16 vCPUs.", "r²SCAN+rVV10 single point with band energies, 2 runs (10 atoms, bands at 8 k-points, cell with vacuum): 17 s (18 k-points) and 18 s (24 k-points) on 4 vCPUs (AMD EPYC).", "HSE06 single point with band energies (10 atoms, 18 k-points, bands at 1 k-point, cell with vacuum): 15 s on 32 vCPUs (AMD EPYC).", "HSE06 single point (10 atoms, 36 k-points): 32 s on 16 vCPUs (Intel Xeon).", "r²SCAN+rVV10+SOC single point with band energies, 2 runs (10 atoms, 15 k-points, cell with vacuum): 35 s (bands at 11 k-points) and 36 s (with a search for the band edges over many further k-points) on 16 vCPUs (Intel Xeon).", "Together these used 75 vCPU-minutes."]}}